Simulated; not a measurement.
{"formula": "CaTe2", "space_group": "Pa-3", "property": "point defect", "of": {"defect": "N on Te's site"}, "method": {"name": "r²SCAN+rVV10 supercell at one k-point, searched from several starting structures in PBEsol, corrected for its size, and set against HSE06's band edges", "program": "VASP 6.6.1, with our DFT code for the band edges and the permittivity, and pydefect 0.10.1 for the correction", "known_error": "Twenty-four acceptors' levels were 0.26 eV from measured ones on average, and mostly too deep; formation energies were 0.5 eV off for Schottky and Frenkel pairs, nearly all in halides, and a like calculation of neutral oxygen vacancies was 0.8 eV off."}, "notes": ["Charges from +1 to −1 were calculated, in a supercell of 48 atoms whose images lie 13.0 Å apart. There, at one mean-value k-point, away from Γ, VASP relaxed ten defect structures with PBEsol, and then, with r²SCAN+rVV10, the best at each charge that the defect held. A relaxation stops, often at its first step in the second functional, once it is predicted to gain under 4 meV more in the first or 8 meV in the second, and that gain is counted. One that runs out of steps may have up to 50 meV left. The size correction (after Kumagai and Oba) uses a static permittivity of 8.9.", "Each charge's spin was chosen at a k-point that splits degenerate levels, and in PBEsol unless another came close there, so a higher one may be the true one. Only the nearest neighbours are listed, so longer bonds may be left out. HSE06 often makes so wide a gap too narrow, by a few tenths of an eV or, in the widest, by over 2 eV, so levels may lie further from one edge or both than is given, and one just inside the true gap may be missed. The edges' error also passes into the formation energies of charged states, and of those with a shallow or localised carrier.", "The remaining notes are on the crystal's structure and ground state.", "The gap in r²SCAN+rVV10 is typically 20 to 30% too narrow, by our tests.", "With spin–orbit coupling a gap in r²SCAN+rVV10 is usually too narrow, so it needn't be nearer the real one than the gap without."], "caution": "Some of these results are doubtful; see the notes after them.", "values": {"host_band_gap_eV": 2.59, "stable_charges": [1, 0, -1], "transition_levels": [{"charges": "+1/0", "above_valence_band_eV": 0.48, "below_conduction_band_eV": 2.11}, {"charges": "0/-1", "above_valence_band_eV": 0.85, "below_conduction_band_eV": 1.74}], "formation_energy_with_fermi_level_at_valence_band_top_eV": {"+1": 3.3, "0": 3.78, "-1": 4.63}, "formation_energy_with_fermi_level_in_mid_gap_eV": 3.33, "growth_for_these_energies": {"favours_the_defect": "most", "chemical_potentials_from_elements_at_0_K_eV": {"N": -1.03, "Te": 0.0}, "in_equilibrium_with": ["the phases into which the crystal would decompose, in its place", "N₂ gas at 1000 K and 1 bar", "elemental Te"]}, "unpaired_electrons": {"+1": 2, "0": 1, "-1": 0}, "capture_of_a_carrier": {"charge_before": 0, "captures": "electron", "zero_phonon_line_eV": 1.74, "relaxation_energy_eV": 0.36, "mean_phonon_energy_meV": 32, "huang_rhys_factor": null, "classical_barrier_to_nonradiative_capture_eV": 1.31, "emission_peak_if_radiative_eV": 1.38, "emission_width_at_300_K_eV": 0.34}}, "structure": {"cell": {"a": 7.522}, "sites": [["Ca", "4a", 0, 0, 0], ["Te", "8c", 0.3937, 0.3937, 0.3937]], "relaxed_in": "r²SCAN+rVV10", "starting_structure": "a guess, made by putting other elements into another crystal's structure, and relaxing or resizing it with learned potentials"}, "ground_state": {"method": "r²SCAN+rVV10", "program": "our DFT code", "energy_above_hull_meV_per_atom": 86, "magnetic_order": "none"}, "notes_on_the_results": {"notes": ["Aligned by the mean electrostatic potential, HSE06's valence-band top lies 0.31 eV below r²SCAN+rVV10's, and its conduction-band bottom 0.26 eV above r²SCAN+rVV10's, whose gap is 2.02 eV with the supercell's settings. These values leave out spin–orbit coupling, which narrows the ground state's gap by 0.12 eV. Unless it is said below, a deep level stays put while those edges move, so its depth changes by that edge's shift.", "At a charge of −1, it has 1 Te at 2.11 Å and 3 Ca at 2.32 Å, where Te had 1 Te at 2.77 Å and 3 Ca at 3.17 Å, and 3 Ca atoms have moved 0.9 Å towards the defect's site. At a charge of 0, with one unpaired electron and 78% of the atoms' spin on one N and one Te, it has 1 Te at 2.04 Å and 3 Ca at 2.41 Å, where Te had 1 Te at 2.77 Å and 3 Ca at 3.17 Å, and 3 Ca atoms have moved 0.7 to 0.8 Å towards the defect's site. At a charge of +1, with two unpaired electrons and 76% of the atoms' spin on one Te and one N, it has 1 Te at 1.95 Å and 3 Ca at 2.53 Å, where Te had 1 Te at 2.77 Å and 3 Ca at 3.17 Å, and one Te atom has moved 0.9 Å towards the defect's site.", "These energies put the crystal 86 meV per atom above its competing phases of other formulas, so it is taken as level with them, which narrows the chemical potentials' range or fixes them.", "At a charge of 0 the defect can capture an electron from the conduction-band bottom, which frees 1.74 eV. The atoms then move, by 5.3 amu^½ Å in mass-weighted distance, and give 0.36 eV to phonons, so the emission peaks at 1.38 eV. Of that relaxation, 0.07 eV is the correction for the cell's size, mostly for the ions' polarisation beyond it. The motion and its forces are only those within the cell. By the forces that set off that motion, the phonons' mean energy is 32 meV, and so the Huang–Rhys factor is 11. That makes the band 0.25 eV wide at half its height in the cold, and 0.34 eV at 300 K. The two states' parabolas cross 1.3 eV up, which is the classical barrier to capture without light. Any error in HSE06's gap passes into these energies. Stiff modes rule the phonons' mean energy, and far softer ones the atoms' motion, so that Huang–Rhys factor can't be trusted. The electron is taken from its band's edge, though by this method it first traps itself in this crystal, by 0.52 eV, which would lower the zero-phonon line by as much. In our tests in GaN, this method's emission peaks were 0.15 to 0.9 eV too low.", "N₂ is taken as no richer than at 1000 K and 1 bar, and all else is at 0 K. No growth is in equilibrium with so unstable a crystal. Its own atoms' chemical potentials are on average 0.09 eV higher than those that are used, and one element's may be many times that, which would shift the formation energies, but not the levels.", "The remaining notes are on the crystal's structure and ground state.", "Another structure of this formula, one built by analogy with a form of BaTe₂, in space group I4/mcm, lies 40 meV per atom below the crystal."]}, "run_times": {"this_property": ["Our DFT code, r²SCAN single point, 2 runs (12 atoms): 3 s (3×3×3 k-mesh) and 4 s (5×5×5 k-mesh) on 4 vCPUs (AMD EPYC).", "Our DFT code, r²SCAN single point with band energies, 4 runs (12 atoms): from 5 s (3×3×3 k-mesh, bands at 17 k-points) to 7 s (54 k-points, bands at 4 k-points) on 4 vCPUs, summing to 25 s.", "Our DFT code, HSE06 single point with band energies (12 atoms, 3×3×3 k-mesh, bands at 3 k-points): 71 s on 16 vCPUs (Intel Xeon).", "Our DFT code, r²SCAN DFPT Γ-point phonons, permittivity and Born charges with their ground state (12 atoms, 32 k-points, further k-points of its own for the field's response): 58 s on 16 vCPUs (Intel Xeon).", "pydefect, finite-size charge corrections, 11 runs: 2 to 3 s each on 4 vCPUs (AMD EPYC), summing to 24 s.", "Its runs, timed or not, include those on the perfect crystal, and any on an element, but not those behind its hull of competing phases."]}}